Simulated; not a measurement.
{"formula": "Pt5Zn2Ga", "space_group": "Pbam", "property": "orbital make-up of the electronic states", "method": {"name": "r²SCAN, with Löwdin's projections of the states", "program": "our DFT code", "known_error": "In our tests on 61 crystals, our DFT code and VASP agreed within 0.05 eV on a centre and 1 point on a share nine times in ten, but another choice of orbitals often changes a share by 10 to 60% of itself, and typically moves a centre by 0.1 eV, or by 0.3 for an early metal's d and 0.7 for a metal's p."}, "notes": ["Our DFT code projects the states on free atoms' orbitals, made orthogonal by Löwdin's method, and our own script averages over energy, so counts and shares are approximate.", "A shell's centre is the mean energy of the middle 80% of its filled states, over all its element's atoms, and its marks are the means around their 10% and 90% points. Its count includes its share of the bonds, so a formally empty shell has one too.", "In our tests against measurement (in arXiv:1505.05245 and arXiv:2007.11150), r²SCAN put the d states of Zn and Cd 1.6 to 3.2 eV too high.", "Energies are from the Fermi level, and states are counted down to −12 eV, or −17 for Zn 3d, Ga 4s and Ga 4p. A shell may have gaps between its marks, so its centre is a mean and needn't be a level. Weight in a distant band can pull a mark far out, and the centre too.", "Densities of states are of both spins, and are converged to about 5%, except beside narrow peaks and in dips. Those at the Fermi level are averaged over about 0.1 eV, so beside a steep edge they take in its tail.", "The rest of the states lies in shells that aren't named, such as most elements' outer s, or in no orbital, as between the atoms. Most metals' empty p shells aren't projected on, so their neighbours' counts and shares take in part of that weight.", "These states are calculated without spin–orbit coupling, which would split Pt 5d."], "structure": {"cell": {"a": 5.456, "b": 10.687, "c": 4.004}, "sites": [["Pt", "2a", 0, 0, 0], ["Pt", "4g", 0.0634, 0.2615, 0], ["Pt", "4h", 0.2004, 0.6081, 0.5], ["Zn", "4h", 0.1833, 0.86, 0.5], ["Ga", "2c", 0, 0.5, 0]], "relaxed_in": "r²SCAN", "starting_structure": "a calculated one from the Alexandria database"}, "values": {"filled_shells": {"Pt 5d": {"electrons_per_atom": 9.1, "centre_eV": -3.19, "lower_mark_eV": -5.8, "upper_mark_eV": -1.1}, "Zn 3d": {"electrons_per_atom": 10.0, "centre_eV": -7.16, "lower_mark_eV": -7.5, "upper_mark_eV": -5.9}, "Ga 4s": {"electrons_per_atom": 1.2, "centre_eV": -7.7, "lower_mark_eV": -9.9, "upper_mark_eV": -2.4}, "Ga 4p": {"electrons_per_atom": 2.5, "centre_eV": -4.53, "lower_mark_eV": -7.8, "upper_mark_eV": -0.8}}, "states_at_the_fermi_level_per_eV_per_atom": 0.4, "mean_states_per_eV_per_atom_in_ranges_from_the_fermi_level": {"−1.5 to 0 eV": 0.78, "−0.3 to 0 eV": 0.46, "0 to 0.3 eV": 0.28, "0 to 1.5 eV": 0.25}, "shares_at_the_fermi_level_percent": {"Pt 5d": 74, "Ga 4p": 8, "Ga 4s": 1, "Zn 3d": 1, "the rest": 16}, "states_at_the_fermi_level_per_eV_per_atom_of_its_element": {"Pt 5d": 0.47, "Zn 3d": 0.011, "Ga 4s": 0.035, "Ga 4p": 0.27}}, "ground_state": {"method": "r²SCAN", "program": "our DFT code", "energy_above_hull_meV_per_atom": 0, "magnetic_order": "none"}, "notes_on_the_results": {"notes": ["Within 1.5 eV of the Fermi level the density of states, per eV and atom and averaged over about 0.1 eV, is highest (1.32) at the lower end of that range. Within 1.5 eV of the Fermi level it is lowest (0.13) at +0.80 eV."]}, "run_times": {"this_property": ["Our DFT code, r²SCAN single point with density of states (16 atoms, 252 k-points, 1,152-point k-mesh for the density of states): 40 s on 16 vCPUs (AMD EPYC)."]}}